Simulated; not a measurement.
{"formula": "BaPd3Zn2", "space_group": "P6/mmm", "property": "phonon-limited electrical resistivity", "method": {"name": "Harmonic phonons and their coupling to the electrons by linear response in r²SCAN, without spin–orbit coupling, and then the Boltzmann equation, whose result our own script scales to the converged plasma energy", "program": "dft", "known_error": "In our tests it gave 0.35 to 1.6 times the measured resistivities of 37 compounds, and typically 0.85 times."}, "notes": ["The mesh of phonons stands for a supercell 12 Å wide. The electrons' smearing of 0.4 eV, with which the phonons were calculated, can hide a weak charge-density wave. For the sums over the Fermi surface, the phonons and their coupling were interpolated onto a much denser mesh.", "The resistivity that is given without an axis is the inverse of the conductivity's mean over directions, the mean free path is a mean too, and the plasma energy a root mean square.", "In our tests on 20 superconductors, λ in r²SCAN was typically 1.5 times the value inferred from experiment."], "caution": "Some of these results are doubtful; see the notes after them.", "structure": {"cell": {"a": 5.749, "c": 3.971}, "sites": [["Ba", "1a", 0, 0, 0], ["Pd", "3g", 0.5, 0, 0.5], ["Zn", "2c", "1/3", "2/3", 0]], "relaxed_in": "r²SCAN", "starting_structure": "a calculated one from the Alexandria database"}, "values": {"resistivity_300K_microohm_cm": 9.9, "resistivity_by_axis_300K_microohm_cm": {"a": 19, "c": 5.0}, "resistivity_rise_300K_percent_per_K": 0.35, "resistivity_77K_microohm_cm": 1.9, "resistivity_of_8nm_wire_along_best_of_three_axes_300K_microohm_cm": 10, "current_weighted_mean_free_path_300K_nm": 17, "drude_lifetime_300K_fs": 20, "electronic_thermal_conductivity_by_wiedemann_franz_300K_W_per_m_K": 74, "plasma_energy_eV": 4.9, "plasma_energy_by_axis_eV": {"a": 3.5, "c": 6.9}, "root_mean_square_fermi_speed_1e6_m_per_s": 0.78, "states_of_both_spins_at_fermi_level_per_eV_per_atom": 0.29, "electron_phonon_coupling_lambda": 0.22, "transport_electron_phonon_coupling": 0.21, "phonon_energy_below_which_half_of_the_transport_coupling_lies_meV": 11, "phonon_energy_below_which_half_of_the_resistivity_at_77K_lies_meV": 11}, "ground_state": {"method": "r²SCAN", "program": "dft", "energy_above_hull_meV_per_atom": 0, "magnetic_order": "none"}, "notes_on_the_results": {"notes": ["In μΩ cm, the resistivity is 1207 times the transport coupling, λ_tr, over the square of the plasma energy in eV, times 0.98 for how fully 300 K excites the phonons, and times 0.98 for the rest: the current favours the states that scatter least, and the bands change within kT of the Fermi level. The rise with temperature and the value at 77 K are by Ziman's formula, which at 77 K lay 10 to 80% above the full Boltzmann equation in our tests.", "The wire is a square one along c, the best of three directions at right angles, whose walls scatter every electron diffusely. Wires in other directions may differ: in our two tests on cubic metals, they gave up to 7% more in NiAl, and about twice as much in ReO₃.", "The mean free path isn't scaled to the converged plasma energy, and its convergence with the mesh for the Fermi surface wasn't checked. With an eighth of the points on the mesh for the Fermi surface, the resistivity comes out within 1%, and the wire's differs by under 1%. The full mesh's density of states is within 3% of the converged one. The phonons' own mesh wasn't refined. At q = (0, 0, 0.5) and q = (0.5, 0, 0.5) in the reciprocal axes of the cell that is given, where a distortion would double the primitive cell, the phonons are merely interpolated, so an instability there could be missed."]}, "run_times": {"this_property": ["r²SCAN single point, 2 runs (6 atoms): 4 s (96 k-points) and 19 s (1,053 k-points) on 4 vCPUs (Intel Xeon).", "r²SCAN relaxation (6 atoms, 490 k-points, 4 steps): 11 s on 4 vCPUs (Intel Xeon).", "r²SCAN DFPT electron–phonon coupling with its ground state, Boltzmann resistivity and Eliashberg equations (6 atoms, 324 k-points, 12-point q-mesh, 6,144-point fine k- and q-mesh): 12 min on 16 vCPUs (Intel Xeon).", "Together these used 3.3 vCPU-hours."]}}